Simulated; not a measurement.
{"formula": "YAl3(BO3)4", "space_group": "R32", "property": "relaxed structure and ground state", "method": {"name": "RPBE", "program": "dft", "in_general": "The crystal is relaxed with density functional theory in a plane-wave PAW code, using RPBE, a GGA functional, with spin. DFT starts from a learned potential's guess (PET-MAD or PET-OMat) where that lies near the starting structure, and from the starting structure too where the guess goes far. A few collinear magnetic orders are tried wherever a moment survives, and the relaxation keeps the starting symmetry unless such an order lowers it. All this is at 0 K, for perfectly ordered crystals, without zero-point energy, spin–orbit coupling, a Hubbard U or long-range dispersion forces."}, "values": {"volume_Å3_per_atom": 9.48, "density_g_per_cm3": 3.55, "formation_energy_eV_per_atom": -2.639, "band_gap_eV": 5.43, "least_direct_gap_eV": 5.5, "magnetic_order": "none"}, "structure": {"cell": {"a": 9.419, "c": 7.407}, "sites": [["Y", "3a", 0, 0, 0], ["Al", "9d", 0.4452, 0, 0], ["B", "3b", 0, 0, 0.5], ["B", "9e", 0.5561, 0, 0.5], ["O", "9e", 0.1484, 0, 0.5], ["O", "9e", 0.408, 0, 0.5], ["O", "18f", 0.0317, 0.8158, 0.1878]], "relaxed_in": "RPBE", "starting_structure": "a calculated one from the Materials Project", "before_relaxation": {"space_group": "R32", "cell": {"a": 9.365, "c": 7.312}, "sites": [["Y", "3a", 0, 0, 0], ["Al", "9d", 0.4448, 0, 0], ["B", "3b", 0, 0, 0.5], ["B", "9e", 0.5565, 0, 0.5], ["O", "9e", 0.1486, 0, 0.5], ["O", "9e", 0.4082, 0, 0.5], ["O", "18f", 0.0324, 0.8159, 0.1882]]}}, "notes_on_the_results": {"notes": ["Relaxed YAl₃(BO₃)₄: space group R32, 20 atoms in the primitive cell, 9.48 Å³ per atom, 3.55 g/cm³", "Neighbours: Y has 6 O at 2.36 Å [distorted YO₆ trigonal prism; 6 more O at 3.11 Å]. Al has 6 O (2 at 1.90, 2 at 1.96 and 2 at 1.97 Å) [AlO₆ octahedron, angles 77 to 99°]. B1 and B2 have 3 O at 1.38 to 1.40 Å. O1 and O2 have 1 B at 1.39 to 1.40 Å and 2 Al at 1.96 to 1.97 Å. O3 has 1 B at 1.38 Å, 1 Al at 1.90 Å (B–O–Al 134°) and 1 Y at 2.36 Å. The shortest Al–Al distance is 3.07 Å and Y–Al 3.71 Å.", "Formation energy: −2.639 eV per atom, from hcp Y (space group P6_3/mmc), fcc Al (space group Fm-3m), α-rhombohedral B (space group R-3m) and O₂ molecules.", "Magnetism: no moments survive from a start with parallel spins.", "Band gap (RPBE): 5.43 eV, indirect, from the zone-boundary point k = (0, 1, 0.5) to a point near k = (0.04, 0, 0.55). The least direct gap is 5.50 eV, at a point near k = (0.19, 0.05, 0.57). Here k is in the reciprocal axes of the conventional cell."]}, "run_times": {"this_calculation": ["RPBE single point, 2 runs (20 atoms): 7 s (208 k-points) and 9 s (4×4×4 k-mesh, spin-polarised) on 4 vCPUs (AMD EPYC).", "RPBE relaxation (20 atoms, 4×4×4 k-mesh, 7 steps): 20 s on 4 vCPUs (AMD EPYC).", "RPBE single point with band energies, 3 runs (20 atoms, 54 k-points): from 9 s (bands at 24 k-points) to 15 s (bands at 64 k-points) on 4 vCPUs (AMD EPYC), summing to 35 s.", "Together these used 4.7 vCPU-minutes."]}}